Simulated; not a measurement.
{"formula": "C6H3KN2O4", "space_group": "Cc", "property": "spin–orbit splittings at the band edges", "method": {"name": "r²SCAN with spin–orbit coupling", "program": "dft", "known_error": "In our tests on 11 semiconductors with no atom heavier than tellurium, r²SCAN's split-off energies were typically 5% under the measured ones (in Carrier and Wei, arXiv:cond-mat/0403409), while its gaps are usually too narrow, and its spin splittings have had only one test against measurement (Sakano et al., arXiv:1205.3005)."}, "notes": ["The bands, and so the gap, were made self-consistent with spin–orbit coupling, with no atom moved.", "Coordinates of k are in the reciprocal axes of the conventional cell.", "The remaining notes are on the crystal's structure and ground state.", "The gap in r²SCAN+rVV10 is typically 20 to 30% too narrow, by our tests."], "values": {"r²SCAN_gap_without_the_coupling_eV": 2.66, "r²SCAN_gap_with_the_coupling_eV": 2.66, "valence_top_at": "Γ", "conduction_bottom_at": "zone-boundary point k = (0, 1, 0)", "valence_spin_splitting_meV": 0, "valence_spin_splitting_coefficient_α_eV_Å": "under 0.05", "conduction_spin_splitting_meV": 0, "conduction_spin_splitting_coefficient_α_eV_Å": "under 0.05"}, "structure": {"cell": {"a": 4.207, "b": 12.348, "c": 13.736, "beta": 91.99}, "sites": [["K", "4a", 0, -0.0004, 0], ["C", "4a", -0.0008, 0.4406, 0.7489], ["C", "4a", 0.0984, 0.2716, 0.1069], ["C", "4a", 0.1803, 0.2838, 0.8161], ["C", "4a", 0.3156, 0.216, 0.1814], ["C", "4a", 0.3964, 0.2276, 0.8904], ["C", "4a", 0.4977, 0.2753, 0.2488], ["O", "4a", 0.0656, 0.2064, 0.4429], ["O", "4a", 0.0902, 0.3714, 0.1021], ["O", "4a", 0.4045, 0.128, 0.8956], ["O", "4a", 0.4308, 0.2942, 0.5544], ["N", "4a", 0.1784, 0.3919, 0.8177], ["N", "4a", 0.3193, 0.1078, 0.1801], ["H", "4a", -0.0001, 0.4718, 0.2488], ["H", "4a", 0.244, 0.2497, 0.4975], ["H", "4a", 0.4973, 0.363, 0.2487]], "relaxed_in": "r²SCAN+rVV10", "starting_structure": "a measured one from the Crystallography Open Database"}, "ground_state": {"method": "r²SCAN+rVV10", "program": "dft", "energy_above_hull_meV_per_atom": 185, "magnetic_order": "none"}, "notes_on_the_results": {"notes": ["Without the coupling, neither edge is a threefold level that lies clear of the other bands, so no split-off energy is given.", "Spins at the valence edge: the band's two branches lie within 1 meV of each other. Near Γ they have no splitting that is linear in k, or one with a coefficient under 0.05 eV Å.", "Spins at the conduction edge: the band's two branches lie within 1 meV of each other. Near the zone-boundary point k = (0, 1, 0) they have no splitting that is linear in k, or one with a coefficient under 0.05 eV Å."]}, "run_times": {"this_property": ["r²SCAN single point (32 atoms, 24 k-points): 18 s on 4 vCPUs (AMD EPYC).", "r²SCAN single point (32 atoms, 108 k-points): 16 s on 16 vCPUs (AMD EPYC).", "r²SCAN single point with band energies, 2 runs (32 atoms, 24 k-points): 13 s (bands at 30 k-points) and 18 s (bands at 64 k-points) on 16 vCPUs (AMD EPYC).", "r²SCAN+SOC single point with band energies (32 atoms, 24 k-points, with a search for the band edges over many further k-points): 68 s on 16 vCPUs (AMD EPYC).", "Together these used 32 vCPU-minutes."]}}